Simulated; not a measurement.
{"formula": "NaLi2AsBr6", "space_group": "R3", "property": "effective masses", "method": {"name": "r²SCAN+rVV10 without spin–orbit coupling or phonons, as the bare bands' conductivity masses, averaged over each edge's carriers at 300 K", "program": "The DFT code and BoltzTraP2 26.3.1"}, "notes": ["A carrier's mass is the harmonic mean over directions.", "The distance to the next band is the least at one k-point, among the states within 0.1 eV of the edge.", "Coordinates of k are in the reciprocal axes of the conventional cell.", "The remaining notes are on the crystal's structure and ground state.", "The gap of a halide in r²SCAN+rVV10 is typically 25 to 35% too narrow, by our tests."], "caution": "Some of these results are doubtful; see the notes after them.", "values": {"electron_mass_mₑ": 3.9, "electron_masses_by_direction_mₑ": {"in the ab plane": 5.5, "along c": 2.5}, "electron_density_of_states_mass_mₑ": 12, "effective_density_of_conduction_states_at_300_K_per_cm3": 1e+21, "conduction_bottom_at": "near k = (0.42, −0.14, 0.3)", "distance_to_the_next_conduction_band_eV": 0.0, "hole_mass_mₑ": 2.9, "hole_masses_by_direction_mₑ": {"in the ab plane": 2.6, "along c": 4.1}, "hole_density_of_states_mass_mₑ": 7.7, "effective_density_of_valence_states_at_300_K_per_cm3": 5.4e+20, "valence_top_at": "near k = (0.3, −0.24, 0.28)", "distance_to_the_next_valence_band_eV": 0.35}, "structure": {"cell": {"a": 6.84, "c": 18.891}, "sites": [["Na", "3a", 0, 0, 0], ["Li", "3a", 0, 0, 0.1847], ["Li", "3a", 0, 0, 0.7046], ["As", "3a", 0, 0, 0.5142], ["Br", "9b", 0.0043, 0.342, 0.7694], ["Br", "9b", 0.0461, 0.6982, 0.2643]], "relaxed_in": "r²SCAN+rVV10", "starting_structure": "a calculated one from the Alexandria database"}, "ground_state": {"method": "r²SCAN+rVV10", "program": "dft", "energy_above_hull_meV_per_atom": 43, "magnetic_order": "none"}, "notes_on_the_results": {"on_the_method": {"known_error": "We have no test on bands as narrow as its electrons', whose masses depend strongly on the functional, and whose real carriers often hop as small polarons, while in our tests the holes' masses of nine semiconductors were 13% off HSE06's."}}, "run_times": {"this_property": ["r²SCAN+rVV10 single point with band energies, 2 runs (10 atoms, 50 k-points): 8 s (bands at 2 k-points) and 10 s (bands at 40 k-points) on 4 vCPUs (Intel Xeon).", "r²SCAN+rVV10 single point with band energies, 4 runs (10 atoms, 50 k-points): from 12 s (bands at 264 k-points) to 22 s (bands at 320 k-points) on 16 vCPUs, summing to 60 s.", "BoltzTraP2, band interpolation and Boltzmann transport (10 atoms, 6 bands, 531 irreducible k-points): 7 s on 4 vCPUs (Intel Xeon).", "Together these used 18 vCPU-minutes."]}}